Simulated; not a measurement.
{"formula": "TlAlO2", "space_group": "Fd-3m", "property": "Seebeck coefficient against doping and temperature", "of": {"carriers": "electrons"}, "method": {"name": "Boltzmann equation at a constant relaxation time, on HSE06's bands with spin–orbit coupling, as our own script fitted them to its levels and r²SCAN's", "program": "The DFT code and BoltzTraP2 26.3.1", "known_error": "In our only tests with gaps over 1 eV in r²SCAN, on three oxides and TiCoSb, whose gaps reach 2.2 eV, it fell short of all 14 measured coefficients, typically by a third."}, "notes": ["BoltzTraP2 interpolated the bands from 184 k-points that symmetry leaves distinct, and misses further points near the edges by about 1 meV.", "Each mass is that of one parabolic band with as many electrons and the same conductivity or Seebeck coefficient.", "While one sign of carrier conducts, the coefficient depends on how the relaxation time changes with energy, and not on its length. The second set of values has scattering in proportion to the density of states, which in doped crystals missed measurements by more, nearly always falling short, and sometimes had the wrong sign.", "Doping only moves the Fermi level in the static crystal's bands, which is crude at 10²¹ per cm³. Phonon drag and polarons are left out, and whether the crystal can be so doped or so heated isn't calculated.", "The remaining notes are on the crystal's structure and ground state.", "A real form can lie above another if it is made at high pressure or temperature. DFT can also misrank two forms, as r²SCAN puts rutile above anatase, and hcp Co above bcc.", "The gap in r²SCAN is typically 20 to 30% too narrow, by our tests.", "With spin–orbit coupling a gap in r²SCAN is usually too narrow, so it needn't be nearer the real one than the gap without."], "caution": "The crystal's structure or ground state is in some doubt; see the notes after the results.", "structure": {"origin_choice": 2, "cell": {"a": 7.997}, "sites": [["Tl", "8a", 0.125, 0.125, 0.125], ["Al", "8b", 0.375, 0.375, 0.375], ["O", "16d", 0.5, 0.5, 0.5]], "relaxed_in": "r²SCAN", "starting_structure": "a measured one from the Crystallography Open Database"}, "values": {"net_doping_per_cm3": [1e+18, 1e+19, 1e+20, 1e+21], "seebeck_coefficient_microvolt_per_K": {"300 K": [-386, -198, -64, -93], "600 K": [-492, -299, -148, -135], "900 K": [-604, -410, -247, -161]}, "seebeck_coefficient_with_scattering_by_density_of_states_microvolt_per_K": {"300 K": [-331, -149, -30, 51], "600 K": [-422, -229, -66, 38], "900 K": [-488, -292, -113, 8]}, "conductivity_over_relaxation_time_1e18_per_ohm_m_s": {"300 K": [0.061, 0.59, 5.1, 36], "600 K": [0.054, 0.53, 4.7, 33], "900 K": [0.045, 0.44, 4.0, 30]}, "fermi_level_above_the_conduction_band_bottom_eV": {"300 K": [-0.05, 0.02, 0.16, 0.4], "600 K": [-0.16, -0.04, 0.13, 0.36], "900 K": [-0.31, -0.13, 0.07, 0.32]}, "conductivity_mass_in_electron_masses": {"300 K": [0.46, 0.47, 0.55, 0.79], "600 K": [0.52, 0.53, 0.6, 0.85], "900 K": [0.63, 0.64, 0.7, 0.94]}, "seebeck_mass_in_electron_masses": {"300 K": [0.43, 0.44, 0.47, 3.3], "600 K": [0.5, 0.51, 0.65, 2.6], "900 K": [0.79, 0.81, 1.0, 2.3]}, "highest_power_factor_over_relaxation_time_1e10_W_per_m_K2_s": {"300 K": 31, "600 K": 60, "900 K": 78}, "doping_at_that_power_factor_per_cm3": {"300 K": 1e+21, "600 K": 1e+21, "900 K": 1e+21}, "seebeck_coefficient_at_that_power_factor_microvolt_per_K": {"300 K": -93, "600 K": -135, "900 K": -161}, "with_a_coefficient_of_at_least_100_microvolt_per_K": {"highest_power_factor_over_relaxation_time_1e10_W_per_m_K2_s": {"300 K": 2.6}, "doping_at_that_power_factor_per_cm3": {"300 K": 2e+19}, "seebeck_coefficient_at_that_power_factor_microvolt_per_K": {"300 K": -136}}, "gap_of_these_bands_eV": 2.87}, "ground_state": {"method": "r²SCAN", "program": "dft", "energy_above_hull_meV_per_atom": 58, "magnetic_order": "none"}, "notes_on_the_results": {"notes": ["The bands are r²SCAN's, corrected by a fit to HSE06's own levels at 58 k-points. Near the edges the fit misses a point that is left out of it by about 2 meV, on average.", "The bands have a gap of 2.87 eV, against a gap of 2.01 eV in r²SCAN with spin–orbit coupling.", "Within 0.3 eV of their bottom, the conduction bands have minima at Γ (one valley).", "The highest power factor is sought among the dopings of 10¹⁷ to 10²¹ per cm³ that give the coefficient the carriers' own sign, and leave the Fermi level within 0.5 eV of the gap. At 300, 600 and 900 K it is still rising at one of those limits. At 300 K its coefficient is under 100 μV/K in size, so the carriers' own conduction of heat would leave a poor thermoelectric.", "The remaining notes are on the crystal's structure and ground state.", "Its volume ends 7% larger than in the measured structure from which it began, which is beyond the usual error.", "The crystal's relaxation began in space group R-3m with 8 atoms in the primitive cell, and ended within 0.03 Å of the higher symmetry of space group Fd-3m.", "The crystal lies 58 meV per atom above another structure of this formula, one from Alexandria in space group R32."]}, "run_times": {"this_property": ["r²SCAN+SOC single point with band energies, 2 runs (8 atoms, 4×4×4 k-mesh): 9 s (bands at 44 k-points) and 15 s (bands at 160 k-points) on 16 vCPUs (Intel Xeon).", "r²SCAN+SOC single point with band energies, 2 runs (8 atoms, 4×4×4 k-mesh): 11 s (bands at 10 k-points) and 12 s (bands at 16 k-points) on 4 vCPUs (Intel Xeon).", "Gaussian-process model of a hybrid's correction to the bands, 3 runs: 2 s each on 4 vCPUs (AMD EPYC), summing to 6 s.", "HSE06+SOC single point with band energies, 2 runs (8 atoms, 50 k-points, light settings): 73 s (bands at 20 k-points) and 1.9 min (bands at 28 k-points) on 16 vCPUs (Intel Xeon).", "BoltzTraP2, band interpolation and Boltzmann transport (8 atoms, 8 bands, 184 irreducible k-points): 9 s on 4 vCPUs (AMD EPYC).", "BoltzTraP2, band interpolation and search for valleys (8 atoms, 8 bands, 184 irreducible k-points): 5 s on 4 vCPUs (AMD EPYC).", "Together these used 60 vCPU-minutes."]}}